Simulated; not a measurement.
{"subject": "β-Ga₂O₃ with Re on 4.17% of the Ga sites (1.6×10²¹ cm⁻³)", "series": ["Dopants on 4.17% of the Ga sites of β-Ga₂O₃ (1.6×10²¹ cm⁻³)", "Re on Ga in β-Ga₂O₃"], "host": {"name": "β-Ga₂O₃", "space_group": "C2/m", "conventional_vectors_ang": {"a": [12.256, 0.0, 0.005], "b": [0.0, 3.04, 0.0], "c": [-1.389, 0.0, 5.641]}, "about": "Its lattice was relaxed beforehand in our DFT code, with r²SCAN.", "conduction_edge_at": "Γ", "valence_edge_at": "a point 0.70 Å⁻¹ from Γ"}, "cell": {"about": "One neutral dopant in a periodic cell with the undoped lattice, so the dopants form an ordered array, all of them substitutional, with no pairs, clusters or compensating defects. It doesn't show whether so much can be dissolved, or how much of it would be active in a real sample. In particular, one neutral dopant can't form a negative DX centre by taking another's electron.", "formula": "Ga23O36Re", "nearest_dopants_apart_ang": 8.7, "vectors_ang": [[4.74, 4.56, 5.643], [-4.74, 4.56, -5.643], [-7.517, 4.56, 5.638]]}, "structure": {"method": "r²SCAN in VASP 6.6.1 (our patched build), on a k-mesh of 3×3×3, through Γ, with our own optimiser. PBEsol first relaxed 9 starts with no symmetry in a cell of 60 atoms: the dopant on each of the 2 distinct sites, and on the best one or two, with its neighbours moved out or in, with a bond broken in either of two ways, and shaken. r²SCAN then relaxed the lowest few there, each with the symmetry that it nearly had, and the best once more with no symmetry and a bond stretched. That search was repeated in a cell of 30 atoms, where free electrons cost more, and its best form, if new, was tried too. A form with less symmetry is taken only if it's lower by about 0.03 eV. In r²SCAN, a dopant whose valence differs from the replaced atom's began with a moment, and unless one is given lost it, or was lower without it. A hybrid's own relaxation, which wasn't run, might trap a carrier that this leaves free.", "known_error": "The search can miss a lower form for a dopant with two or more spare electrons. ", "site": "Ga 4i, beside 6 O", "point_group": "m", "keeps_the_site's_symmetry": true, "dopant's_move_ang": 0.04, "bonds_ang": ["O 2.019", "O 2.049", "O 2.050", "O 2.050", "O 2.117", "O 2.117"], "moment_bohr_magnetons": 2.19, "the_replaced_atom's_bonds_ang": ["O 1.938", "O 1.945", "O 1.945", "O 2.012", "O 2.073", "O 2.073"], "atoms_near_the_dopant_ang": ["Re 0.000 0.000 0.000", "O 1.974 0.000 0.420", "O -1.940 0.000 -0.659", "O -0.376 1.612 1.209", "O -0.376 -1.612 1.209", "O 0.161 1.619 -1.355", "O 0.161 -1.618 -1.355", "Ga 0.010 3.087 0.035", "Ga 0.010 -3.087 0.035", "Ga -1.739 1.544 -2.061", "Ga -1.739 -1.544 -2.061", "Ga -3.261 0.000 0.677", "Ga 0.099 1.527 2.978", "Ga 0.099 -1.527 2.978", "Ga 2.946 -1.544 0.671", "Ga 2.946 1.544 0.671", "O 2.468 0.000 -2.357", "O 1.089 0.000 3.238", "Ga 1.493 1.529 -2.677", "Ga 1.493 -1.529 -2.677", "O -1.330 0.000 -3.180", "O 1.930 -3.050 0.391", "O 1.930 3.050 0.391", "O -2.733 0.000 2.432", "O -1.919 3.054 -0.664", "O -1.919 -3.053 -0.664"], "other_forms": [{"energy_over_it_eV": 1.01, "site": "Ga 4i, beside 6 O", "point_group": "m", "keeps_the_site's_symmetry": true, "dopant's_move_ang": 0.04, "bonds_ang": ["O 1.974", "O 2.047", "O 2.055", "O 2.055", "O 2.129", "O 2.129"]}]}, "lattice_strain": {"method": "r²SCAN in VASP 6.6.1 (our patched build): the doped cell's stress, less the undoped cell's and corrected for the plane waves' cutoff and the forces left on its atoms, over the host's stiffness. This is the strain that would free the cell, to first order, averaged over the dopant's orientations. It includes the free carriers' own effect. The bands below are at the undoped lattice, and the gap's further change is the undoped host's under this strain, in r²SCAN.", "known_error": "Against measured lattices, for 17 dopants in Si, Ge, diamond, GaAs, GaSb and two oxides, the median error in the strain over the dopants' density was 0.25 Å³, or 9%, with every sign right, which passed our check. In those oxides, Nb's in SrTiO₃ was 1% too large, and Sn's in In₂O₃ 37% too small. It has no layered host. ", "mean_linear_strain_percent": 0.39, "by_axis_percent": {"along a": 0.282, "along b": 0.676, "normal to a and b": 0.212}, "linear_strain_over_the_dopants'_density_ang3": 2.46, "gap's_further_change_eV": -0.09}, "bands": {"method": "Each method is a self-consistent run in VASP 6.6.1 (our patched build) on the structure above, with a Gaussian smearing of 0.08 eV and no spin–orbit coupling. Our own script unfolds its orbitals by projecting them on the host's Bloch states. A doped cell's band edge is where most of the weight of the host's edge state has gone, so the dopant's own states may lie in the gap beyond it. Where the dopant splits degenerate states, an edge or valley is the mean of those that fold onto one k-point of the cell. Changes are from the same cell with no dopant, and an edge's own shift is against the mean potential at the cores of the host's atoms beyond the dopant's neighbours. A share on an atom is that of the weight within all the atoms' spheres. Carriers count as free where over half of their orbital (or 35%, if that gives a whole number of them) lies on the host's few states nearest the edge, or nearly all on its nearest dozen, and the edge itself holds some. Two filled orbitals that share one such state evenly count as one. The plane waves reach 430 eV, with the PAW files Ga_d_GW, O_GW and Re_pv. The undoped host's Fermi surface for that many carriers comes from fine k-meshes of its primitive cell, in the same method, at 0 K, and gives the rigid bands' values. The unfolded band's shift and slope at one pair of k-points then give the values with the dopant, and those with the same carriers in a uniform background in its place. Those points lie away from the array's Bragg planes, on HSE06's surface for the nearest of 0.5, 1, 2 or 3 carriers in the cell. An ordered array also slows an orbital just by mixing in the host's states that it folds nearby, as a random alloy wouldn't. So the slope is divided by that which the same mixture of up to 14 of the nearest would have in the rigid bands. The Fermi level and the edges keep the array's repulsion between those states, except among nearly level ones, whose mean is taken. The optical mass is ne²/ε₀ωp², with ωp unscreened, so a measured plasma edge lies lower by about √ε∞. It has no enhancement by phonons. None of these functionals has the carriers' dynamical screening, which narrows a real doped crystal's gap, and only the hybrid has part of their exchange. The absorption edge is the lowest vertical transition that the carriers don't block, whether or not it's allowed, with no excitons or band tails. The band that holds no carriers is taken to shift as its edge does. The array folds host states near the conduction edge onto each other, and the dopant's self-consistent potential mixes them. The scattering potential is the root-mean-square matrix element between those that first become nearly level, about 1.21 eV from the edge and 0.67 Å⁻¹ apart, times the cell's volume. Where a second band is nearly level at the same wavevector, the mean includes the element with it too, which may be zero by symmetry. In the Born approximation the rate of scattering between them goes as its square. It isn't a mobility, and says nothing of scattering between other states. It's left out where the dopant mixes them strongly with further levels. Levels are from the doped cell's valence edge, and their ranges are over the k-points that were run. The dopant's own are the states with over a quarter of their weight on it, within the energies that were looked at.", "known_error": "The masses missed our check against measured plasma energies: for 10 pairs of host and dopant, HSE06's median error was 32%, and the meta-GGAs' 19 to 34%. In HSE06, Mo in In₂O₃ got no mass, and counts as a miss. P in Ge was within 1%, Sn in In₂O₃ about 10% too light, C in GaAs 45% too heavy, and Nb in SrTiO₃ 65% too light. Two labs' masses for Al in ZnO themselves differ by a factor of 1.8. The rise of the absorption edge, or of the Fermi level over the valence edge, missed our check: for 10 donors in oxides and GaN, HSE06's was always above the measured one, by a median of 0.24 eV, or 82%, and the meta-GGAs' by 0.23 to 0.29 eV. It had the right order in 39 of the 41 pairs of one lab's samples that differ by over 0.05 eV. The gap's narrowing by carriers missed our check: for Si in β-Ga₂O₃ and Zn in GaAs, HSE06 gave only about 12% of that inferred from measurements, and the meta-GGAs about 5%. Which of a dopant's carriers are bound, and its own levels, weren't checked against measurements, and one dopant in a cell can't be a mixture of charge states. Mo on 6.25% of In₂O₃'s In sites has no free electrons here in HSE06, though measured Mo-doped films have 2 to 5×10²⁰ cm⁻³. In our tests on F in ZnO and Al in Si, a cutoff of 620 eV with finer grids moved the meta-GGAs' change of gap, Fermi level and mass by at most 1%. For Al in 54 atoms of Si, a finer k-mesh moved HSE06's by 3%, 1% and under 1%. The array's shape matters. For 147 dopants in two shapes of cell, scaled to one concentration, r²SCAN's change of gap differed by a median of 0.012 eV (28% of it), and for one in ten by over 0.04 eV, or more than its own size. Between two shapes of cell, for 120 donors and acceptors in r²SCAN, the dopant's effect on the Fermi level differed by a median of 0.006 eV (2% of its depth), and for one in ten by over 0.04 eV (9%). Its effect on the mass differed by under 4% of the mass for nine in ten. ", "HSE06, a screened hybrid": {"k_mesh": "2×2×2, shifted off Γ", "spin": "It was started with a moment, and the array's moments are all parallel. An edge's level is the two spins' mean.", "outcome": "It gives no free carriers.", "moment_bohr_magnetons": {"cell": 2.0, "in_the_dopant's_sphere": 1.65, "in_its_neighbours'": 0.11}, "undoped_gap_eV": 4.149, "gap_change_eV": 0.157, "conduction_edge": {"shift_eV": 0.123, "weight_kept_percent": 85, "on_the_dopant_percent": 7.1, "split_in_the_minority_spin_between": [{"shift_eV": -0.214, "weight_percent": 13}, {"shift_eV": 0.147, "weight_percent": 85}], "minority_spin_over_majority_eV": 0.048}, "valence_edge": {"shift_eV": -0.034, "weight_kept_percent": 98, "on_the_dopant_percent": 0.1, "minority_spin_over_majority_eV": 0.038}, "gap_between_the_cell's_filled_and_empty_bands_at_the_k_points_run_eV": 0.199, "conduction_band_at_the_level_that_one_electron_for_each_dopant_would_reach": {"slope_over_the_undoped_band's": 0.98, "with_only_the_seven_nearest_put_down_to_the_array": 0.98, "with_the_array's_own_slowing": 0.97, "weight_kept_percent": 97, "on_the_dopant_percent": 0.9, "mostly_in_its_shell": "d", "on_the_replaced_atom_when_undoped_percent": 2.1}, "scattering_potential_for_electrons_eV_ang3": 58.0, "impurity_bands_in_the_gap": [{"spin": "majority", "range_at_its_few_k_points_eV": [2.76, 2.98], "on_the_dopant_percent": 76, "on_its_neighbours_percent": 16, "can_hold_electrons": 2}, {"spin": "majority", "range_at_its_few_k_points_eV": [3.25, 3.33], "on_the_dopant_percent": 82, "on_its_neighbours_percent": 8, "can_hold_electrons": 1}, {"spin": "minority", "range_at_its_few_k_points_eV": [3.97, 4.08], "on_the_dopant_percent": 83, "on_its_neighbours_percent": 7, "can_hold_electrons": 1}], "dopant's_own_levels": [{"shell": "d", "lies": "in the gap", "spin": "majority", "mean_eV": 2.89, "range_eV": [2.79, 2.98], "filled_percent": 100, "on_the_dopant_percent": 76}, {"shell": "d", "lies": "in the gap", "spin": "majority", "mean_eV": 3.3, "range_eV": [3.27, 3.33], "filled_percent": 100, "on_the_dopant_percent": 82}, {"shell": "d", "lies": "in the gap", "spin": "minority", "mean_eV": 4.04, "range_eV": [4.01, 4.08], "filled_percent": 100, "on_the_dopant_percent": 83}, {"shell": "d", "lies": "in the conduction band", "spin": "minority", "mean_eV": 6.47, "range_eV": [6.17, 6.75], "filled_percent": 0, "on_the_dopant_percent": 66}], "energies_looked_at_eV": [-1.1, 7.8], "notes": ["The cell's own gap is narrower than that between these edges, since other states lie between them.", "Its k-mesh is too coarse to give a wide band's mean level or filling, and may part one such band into several entries."]}, "r²SCAN, a meta-GGA": {"k_mesh": "4×4×4, shifted off Γ", "spin": "It was started with a moment, and the array's moments are all parallel. An edge's level is the two spins' mean.", "outcome": "States that aren't host-like lie at the Fermi level and pin it, so each dopant gives about 0.22 free electrons to the host's conduction band, or 3.5×10²⁰ cm⁻³. That is our estimate of what the band holds once it has one Fermi level with those states, whose own levels are held fixed. The run's coarse k-mesh counts 0.20. It's more sensitive still to the dopant's bonds, which are r²SCAN's in every method. ", "moment_bohr_magnetons": {"cell": 2.2, "in_the_dopant's_sphere": 1.8, "in_its_neighbours'": 0.16}, "undoped_gap_eV": 2.964, "gap_change_eV": 0.132, "conduction_edge": {"shift_eV": 0.075, "weight_kept_percent": 95, "on_the_dopant_percent": 3.4, "minority_spin_over_majority_eV": 0.0}, "valence_edge": {"shift_eV": -0.057, "weight_kept_percent": 97, "on_the_dopant_percent": 0.1, "minority_spin_over_majority_eV": 0.019}, "free_electrons": {"with_the_dopant": {"fermi_level_above_the_conduction_edge_eV": 0.587, "fermi_level_above_the_valence_edge_eV": 3.683, "absorption_edge's_rise_eV": 0.71}, "undoped_with_rigid_bands": {"fermi_level_above_the_conduction_edge_eV": 0.598, "absorption_edge's_rise_eV": 0.598, "optical_mass_in_electron_masses": 0.349, "optical_mass_by_axis": {"along a": 0.355, "along b": 0.352, "normal to a and b": 0.341}, "unscreened_plasma_energy_eV": 1.17, "states_at_the_fermi_level_per_eV_cm3": 1e+21}, "rigid_bands'_change_with_spin_orbit_coupling": {"fermi_level's_depth_eV": 0.0, "optical_mass_percent": 0}}, "conduction_band_at_the_level_that_0.5_electrons_for_each_dopant_would_reach": {"slope_over_the_undoped_band's": 0.96, "with_only_the_seven_nearest_put_down_to_the_array": 0.95, "with_the_array's_own_slowing": 0.94, "weight_kept_percent": 94, "on_the_dopant_percent": 3.5, "mostly_in_its_shell": "d", "on_the_replaced_atom_when_undoped_percent": 2.2}, "scattering_potential_for_electrons_eV_ang3": 42.0, "impurity_bands_in_the_gap": [{"spin": "majority", "mean_eV": 2.46, "range_eV": [2.27, 2.64], "filled_percent": 100, "on_the_dopant_percent": 77, "on_its_neighbours_percent": 14, "can_hold_electrons": 3}], "dopant's_own_levels": [{"shell": "d", "lies": "in the gap", "spin": "majority", "mean_eV": 2.46, "range_eV": [2.27, 2.64], "filled_percent": 100, "on_the_dopant_percent": 77}, {"shell": "d", "lies": "in the conduction band", "spin": "minority", "mean_eV": 3.66, "range_eV": [3.59, 3.7], "filled_percent": 80, "on_the_dopant_percent": 81}, {"shell": "d", "lies": "in the conduction band", "spin": "minority", "mean_eV": 4.79, "range_eV": [4.61, 5.01], "filled_percent": 0, "on_the_dopant_percent": 73}], "energies_looked_at_eV": [-1.1, 6.6], "notes": ["The sampled k-points lie too far beyond this Fermi surface to give a mass with the dopant."]}, "TASK, a meta-GGA made for band gaps": {"k_mesh": "4×4×4, shifted off Γ", "spin": "It was started with a moment, and the array's moments are all parallel. An edge's level is the two spins' mean.", "outcome": "States that aren't host-like lie at the Fermi level and pin it, so each dopant gives about 0.03 free electrons to the host's conduction band, or 4.8×10¹⁹ cm⁻³. That is our estimate of what the band holds once it has one Fermi level with those states, whose own levels are held fixed. The run's coarse k-mesh counts 0.03. It's more sensitive still to the dopant's bonds, which are r²SCAN's in every method. ", "moment_bohr_magnetons": {"cell": 2.04, "in_the_dopant's_sphere": 1.77, "in_its_neighbours'": 0.05}, "undoped_gap_eV": 4.058, "gap_change_eV": 0.087, "conduction_edge": {"shift_eV": 0.043, "weight_kept_percent": 57, "on_the_dopant_percent": 22.0, "split_in_the_minority_spin_between": [{"shift_eV": 0.017, "weight_percent": 57}, {"shift_eV": 0.204, "weight_percent": 41}], "minority_spin_over_majority_eV": -0.053}, "valence_edge": {"shift_eV": -0.044, "weight_kept_percent": 98, "on_the_dopant_percent": 0.1, "minority_spin_over_majority_eV": 0.019}, "free_electrons": {"with_the_dopant": {"fermi_level_above_the_conduction_edge_eV": 0.159, "fermi_level_above_the_valence_edge_eV": 4.303, "absorption_edge's_rise_eV": 0.236}, "undoped_with_rigid_bands": {"fermi_level_above_the_conduction_edge_eV": 0.158, "absorption_edge's_rise_eV": 0.158, "optical_mass_in_electron_masses": 0.315, "optical_mass_by_axis": {"along a": 0.322, "along b": 0.317, "normal to a and b": 0.306}, "unscreened_plasma_energy_eV": 0.456, "states_at_the_fermi_level_per_eV_cm3": 4.7e+20}}, "conduction_band_at_the_level_that_one_electron_for_each_dopant_would_reach": {"slope_over_the_undoped_band's": 0.97, "with_only_the_seven_nearest_put_down_to_the_array": 0.97, "with_the_array's_own_slowing": 0.96, "weight_kept_percent": 96, "on_the_dopant_percent": 1.6, "mostly_in_its_shell": "d", "on_the_replaced_atom_when_undoped_percent": 2.1}, "scattering_potential_for_electrons_eV_ang3": 52.0, "impurity_bands_in_the_gap": [{"spin": "majority", "mean_eV": 2.99, "range_eV": [2.78, 3.22], "filled_percent": 100, "on_the_dopant_percent": 78, "on_its_neighbours_percent": 14, "can_hold_electrons": 3}], "dopant's_own_levels": [{"shell": "d", "lies": "in the gap", "spin": "majority", "mean_eV": 3.0, "range_eV": [2.78, 3.22], "filled_percent": 100, "on_the_dopant_percent": 79}, {"shell": "d", "lies": "in the conduction band", "spin": "minority", "mean_eV": 4.25, "range_eV": [4.18, 4.29], "filled_percent": 97, "on_the_dopant_percent": 83}, {"shell": "d", "lies": "in the conduction band", "spin": "minority", "mean_eV": 5.9, "range_eV": [5.66, 6.12], "filled_percent": 0, "on_the_dopant_percent": 74}, {"shell": "d", "lies": "in the conduction band", "spin": "majority", "mean_eV": 7.27, "range_eV": [6.85, 7.68], "filled_percent": 0, "on_the_dopant_percent": 36}], "energies_looked_at_eV": [-1.2, 7.6], "notes": ["The sampled k-points lie too far beyond this Fermi surface to give a mass with the dopant."]}, "LAK, a meta-GGA made for gaps and bonding": {"k_mesh": "4×4×4, shifted off Γ", "spin": "It was started with a moment, and the array's moments are all parallel. An edge's level is the two spins' mean.", "outcome": "States that aren't host-like lie at the Fermi level and pin it, so each dopant gives about 0.19 free electrons to the host's conduction band, or 3.0×10²⁰ cm⁻³. That is our estimate of what the band holds once it has one Fermi level with those states, whose own levels are held fixed. The run's coarse k-mesh counts 0.19. It's more sensitive still to the dopant's bonds, which are r²SCAN's in every method. ", "moment_bohr_magnetons": {"cell": 2.19, "in_the_dopant's_sphere": 1.85, "in_its_neighbours'": 0.15}, "undoped_gap_eV": 3.243, "gap_change_eV": 0.13, "conduction_edge": {"shift_eV": 0.075, "weight_kept_percent": 95, "on_the_dopant_percent": 3.2, "minority_spin_over_majority_eV": 0.005}, "valence_edge": {"shift_eV": -0.055, "weight_kept_percent": 97, "on_the_dopant_percent": 0.1, "minority_spin_over_majority_eV": 0.018}, "free_electrons": {"with_the_dopant": {"fermi_level_above_the_conduction_edge_eV": 0.527, "fermi_level_above_the_valence_edge_eV": 3.901, "absorption_edge's_rise_eV": 0.649}, "undoped_with_rigid_bands": {"fermi_level_above_the_conduction_edge_eV": 0.534, "absorption_edge's_rise_eV": 0.534, "optical_mass_in_electron_masses": 0.347, "optical_mass_by_axis": {"along a": 0.352, "along b": 0.349, "normal to a and b": 0.34}, "unscreened_plasma_energy_eV": 1.09, "states_at_the_fermi_level_per_eV_cm3": 9.6e+20}}, "conduction_band_at_the_level_that_0.5_electrons_for_each_dopant_would_reach": {"slope_over_the_undoped_band's": 0.96, "with_only_the_seven_nearest_put_down_to_the_array": 0.95, "with_the_array's_own_slowing": 0.95, "weight_kept_percent": 95, "on_the_dopant_percent": 3.0, "mostly_in_its_shell": "d", "on_the_replaced_atom_when_undoped_percent": 2.2}, "scattering_potential_for_electrons_eV_ang3": 45.0, "impurity_bands_in_the_gap": [{"spin": "majority", "mean_eV": 2.42, "range_eV": [2.19, 2.67], "filled_percent": 100, "on_the_dopant_percent": 77, "on_its_neighbours_percent": 15, "can_hold_electrons": 3}], "dopant's_own_levels": [{"shell": "d", "lies": "in the gap", "spin": "majority", "mean_eV": 2.43, "range_eV": [2.19, 2.67], "filled_percent": 100, "on_the_dopant_percent": 77}, {"shell": "d", "lies": "in the conduction band", "spin": "minority", "mean_eV": 3.88, "range_eV": [3.82, 3.91], "filled_percent": 81, "on_the_dopant_percent": 81}, {"shell": "d", "lies": "in the conduction band", "spin": "minority", "mean_eV": 5.36, "range_eV": [5.17, 5.56], "filled_percent": 0, "on_the_dopant_percent": 73}, {"shell": "d", "lies": "in the conduction band", "spin": "majority", "mean_eV": 6.67, "range_eV": [6.49, 7.03], "filled_percent": 0, "on_the_dopant_percent": 36}], "energies_looked_at_eV": [-1.1, 6.9], "notes": ["The sampled k-points lie too far beyond this Fermi surface to give a mass with the dopant."]}, "agreement": "The methods disagree on the number of free carriers. At the undoped lattice the gap widens in HSE06, r²SCAN, TASK and LAK."}, "run_times": ["PBEsol relaxation of a doped cell in VASP, 18 runs (30 to 60 atoms): 56 to 1,752 s each on 8 vCPUs (AMD EPYC, Intel Xeon).", "r²SCAN relaxation of a doped cell in VASP, 7 runs (30 to 60 atoms): 1,102 to 4,736 s each on 32 vCPUs (AMD EPYC, Intel Xeon).", "r²SCAN relaxation of a doped cell in VASP (30 atoms): 899 s on 16 vCPUs (Intel Xeon).", "r²SCAN stress of the doped cell in VASP (60 atoms): 2,991 s on 32 vCPUs (AMD EPYC).", "r²SCAN stress of the undoped cell in VASP (60 atoms): 1,383 s on 32 vCPUs (AMD EPYC).", "r²SCAN bands of the doped cell in VASP (60 atoms): 2,388 s on 32 vCPUs (AMD EPYC).", "r²SCAN bands of the undoped cell in VASP (60 atoms): 841 s on 32 vCPUs (AMD EPYC).", "TASK bands of the doped cell in VASP (60 atoms): 2,051 s on 32 vCPUs (Intel Xeon).", "TASK bands of the undoped cell in VASP (60 atoms): 1,125 s on 32 vCPUs (AMD EPYC).", "LAK bands of the doped cell in VASP (60 atoms): 2,204 s on 32 vCPUs (AMD EPYC).", "LAK bands of the undoped cell in VASP (60 atoms): 1,004 s on 32 vCPUs (AMD EPYC).", "HSE06 bands of the doped cell in VASP (60 atoms): 7,240 s on 32 vCPUs (Intel Xeon).", "HSE06 bands of the undoped cell in VASP (60 atoms): 4,177 s on 32 vCPUs (AMD EPYC)."]}